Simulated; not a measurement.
{"formula": "MgTi2CoIr2Ga2", "space_group": "P-4m2", "property": "altermagnetism and spin splitting", "method": {"name": "r²SCAN", "program": "dft", "known_error": "Its classing of a given order agreed with a second analysis for all 137 antiferromagnets in our tests, so it is as sure as the calculated order and structure."}, "notes": ["In the calculated order, spins are opposed in all of the Co–Co pairs at 4.30 Å and in none at 6.09 Å. The real crystal's pattern can be another.", "The values leave out spin–orbit coupling.", "The remaining notes are on the crystal's structure and ground state.", "r²SCAN puts the magnetic metals Cr, Fe and Co too low in energy beside many of their compounds, so one that has been made can seem unstable, most of all where that element is among its competing phases.", "r²SCAN can give a metal moments that are too large, or that the real one lacks, and can choose the wrong order."], "values": {"is_altermagnet": false, "largest_spin_moment_within_a_sphere_μB": 1.63}, "structure": {"cell": {"a": 4.303, "c": 6.181}, "sites": [["Mg", "1a", 0, 0, 0], ["Ti", "2g", 0, 0.5, 0.2644], ["Co", "1c", 0.5, 0.5, 0.5], ["Ir", "1b", 0.5, 0.5, 0], ["Ir", "1d", 0, 0, 0.5], ["Ga", "2g", 0, 0.5, 0.7406]], "relaxed_in": "r²SCAN", "starting_structure": "a calculated one from the Open Quantum Materials Database"}, "ground_state": {"method": "r²SCAN", "program": "dft", "energy_above_hull_meV_per_atom": 57, "magnetic_order": "antiferromagnetic"}, "notes_on_the_results": {"notes": ["It isn't an altermagnet, since a translation takes one spin's atoms to the other's, which makes the two spins' bands the same at every k-point. None of the orders that were searched is one."]}}